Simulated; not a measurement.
{"formula": "CoNi4Ru", "space_group": "C2/m", "property": "magnetic moments under pressure", "method": {"name": "r²SCAN, from cells of slightly less and more volume with the shape and atoms relaxed, at 0 K", "program": "dft", "known_error": "In our tests of r²SCAN on three strongly magnetic metals, the net moment's fall with pressure was within 12% of the measured one in two of them, but three times too small in YFe₂, and in 29 crystals whose d ln m/d ln V was 1 or more, another meta-GGA found no magnetic order in half, and typically differed by a factor of two in the rest."}, "notes": ["The remaining notes are on the crystal's structure and ground state.", "r²SCAN puts the magnetic metals Cr, Fe and Co too low in energy beside many of their compounds, so one that has been made can seem unstable, most of all where that element is among its competing phases.", "r²SCAN can give a metal moments that are too large, or that the real one lacks, and can choose the wrong order."], "caution": "The crystal's structure or ground state is in some doubt; see the notes after the results.", "structure": {"cell": {"a": 7.913, "b": 3.585, "c": 5.018, "beta": 108.52}, "sites": [["Co", "2a", 0, 0, 0], ["Ni", "4i", 0.3299, 0, 0.1608], ["Ni", "4i", 0.3353, 0, 0.673], ["Ru", "2c", 0, 0, 0.5]], "relaxed_in": "r²SCAN", "starting_structure": "a calculated one from the Alexandria database"}, "values": {"log_moment_slope_with_log_volume": 1.01, "hydrostatic_bulk_modulus_GPa": 221}, "ground_state": {"method": "r²SCAN", "program": "dft", "energy_above_hull_meV_per_atom": 65, "magnetic_order": "ferromagnetic"}, "notes_on_the_results": {"notes": ["With 2% less and more volume (steps of 0.02 in ln V), and the shape and atoms relaxed, in the same magnetic order, the pressure changes by +4.60 and −4.25 GPa, which is a bulk modulus of 221 GPa. Each 1% of volume changes a by 0.31%, b by 0.35% and c by 0.32%, and the angles too.", "The integral of the spin density's size, which is 1.26 μB per atom, changes by −2.26% when squeezed and by +1.77% when stretched, so d ln m/d ln V is 1.01. The net moment changes by −0.130 and +0.095 μB per formula unit.", "The remaining notes are on the crystal's structure and ground state.", "The ground state leaves out spin–orbit coupling, which is strong on Ru, and can change or remove the moments, and with them the order and any gap."]}, "run_times": {"this_property": ["r²SCAN relaxation in a fixed cell, 9 runs (6 atoms, 1,470 k-points, spin-polarised): from 23 s (2 steps) to 59 s (3 steps) on 16 vCPUs, summing to 6.5 min."]}}